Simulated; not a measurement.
{"formula": "SiB3", "space_group": "Imma", "property": "point defect", "of": {"defect": "B vacancy", "site": ["B", "8h", 0, 0.0691, 0.7286]}, "method": {"name": "HSE06 supercell at one k-point, with the atoms held where r²SCAN left them after a search in PBEsol, and corrected for its size", "program": "VASP 6.6.1, with our DFT code for the band gap and the permittivities, our DFT code for the step to the valence-band top, and pydefect 0.10.1 for the correction", "known_error": "This sort of defect wasn't checked systematically, but donors' levels deeper than 0.1 eV were 0.3 eV from measured ones on average, and anion vacancies' 0.5 eV. Any check of this hybrid's levels against measurement, here or in the notes, used r²SCAN's step from the supercell's highest filled level to the valence-band top. None was repeated with the hybrid's own step, which is used here. That step is calculated in our DFT code, and is taken to be the same in VASP."}, "notes": ["Only the nearest neighbours are listed, so longer bonds may be left out.", "The remaining notes are on the crystal's structure and ground state.", "The gap in r²SCAN is typically 20 to 30% too narrow, by our tests."], "caution": "Some of these results are doubtful; see the notes after them.", "values": {"host_band_gap_eV": 2.18, "stable_charges": [2, 1, -1], "transition_levels": [{"charges": "+2/+1", "above_valence_band_eV": 0.25, "below_conduction_band_eV": 1.93}, {"charges": "+1/-1", "above_valence_band_eV": 0.27, "below_conduction_band_eV": 1.91}]}, "structure": {"cell": {"a": 8.363, "b": 12.555, "c": 6.205}, "sites": [["Si", "8h", 0, 0.1545, 0.0025], ["Si", "8i", 0.2315, 0.25, 0.5637], ["B", "8h", 0, 0.0691, 0.7286], ["B", "8h", 0, 0.0744, 0.2764], ["B", "16j", 0.1107, 0.1126, 0.5027], ["B", "16j", 0.1749, 0.0016, 0.3447]], "relaxed_in": "r²SCAN", "starting_structure": "a calculated one from the Materials Project"}, "ground_state": {"method": "r²SCAN", "program": "our DFT code", "energy_above_hull_meV_per_atom": 0, "magnetic_order": "none"}, "notes_on_the_results": {"notes": ["Charges from +3 to −1 were calculated, in a supercell of 128 atoms whose images lie 10.4 Å apart. There, at one mean-value k-point, away from Γ, VASP relaxed 16 defect structures with PBEsol, and then, with r²SCAN, the best at each charge that the defect held. A relaxation stops, often at its first step in the second functional, once it is predicted to gain under 4 meV more in the first or 8 meV in the second, and that gain is counted. One that runs out of steps may have up to 50 meV left. The size correction (after Kumagai and Oba) uses a static permittivity of 8.9 to 15.3 by axis. Of three sites it is on the one that is lowest at a charge of +1, by 0.08 and 0.33 eV in PBEsol. Its other charges were started only there, and on another site its levels may differ. Of the four sites that B has, only three were calculated.", "VASP then ran HSE06 on four of the defect's structures and on the perfect cell, with the atoms held. Those are the states that were stable in r²SCAN or might become so, and the hybrid hasn't tested any other charge. The valence-band top is the perfect cell's highest level, moved by HSE06's own step from its k-point to the true top, and the gap of 2.2 eV is HSE06's by our DFT code. The step from the perfect cell's highest filled level to the valence-band top is 0.17 eV, by two HSE06 runs in our DFT code on r²SCAN's structures: the perfect supercell at its one k-point, and the crystal's own cell on a k-mesh. Having only one k-point shifts that level, usually downwards through the exact exchange, and counting the step from it cancels that error.", "As the Fermi level rises through the gap, the defect's charge goes from +2 to +1, then −1. (+2/+1) lies 0.25 eV above the valence-band top and 1.93 eV below the conduction-band bottom. (+1/−1) lies 0.27 eV above the valence-band top and 1.91 eV below the conduction-band bottom. It takes more than one electron at once (negative U), and there the charge 0 lies 0.20 eV higher by a hydrogen-like estimate.", "Counting from the valence-band top, the study from r²SCAN's energies, in the same gap, has (+2/+1) at 0.44 eV; (+1/−1) at 0.46 eV. Not all of that study's levels are settled.", "At a charge of +1, its 5 nearest B (at first 1.77 to 1.80 Å away) move by up to 0.2 Å outwards and 0.2 Å inwards, and its nearest Si (at first 2.01 Å away) moves about 0.25 Å outwards. At a charge of +2, with one unpaired electron, its 5 nearest B (at first 1.77 to 1.80 Å away) move by up to 0.2 Å outwards, and its nearest Si (at first 2.01 Å away) moves about 0.35 Å outwards. At a charge of −1, one Si atom nearby moves 1.5 Å towards the site, and then has 5 B at 2.06 to 2.19 Å.", "That near the valence-band top, and at so high a charge, (+2/+1) may not lie in the gap at all, given the error of the correction for the cell's size."]}, "run_times": {"this_property": ["Our DFT code, r²SCAN single point (32 atoms, 32 k-points): 9 s on 4 vCPUs (AMD EPYC).", "Our DFT code, HSE06 single point with band energies (32 atoms, 36 k-points, bands at 2 k-points): 71 s on 16 vCPUs (AMD EPYC).", "Our DFT code, r²SCAN single point with band energies (32 atoms, 75 k-points, bands at 4 k-points): 5 s on 16 vCPUs (AMD EPYC).", "Our DFT code, r²SCAN DFPT Γ-point phonons, permittivity and Born charges with their ground state (32 atoms, 72 k-points, further k-points of its own for the field's response): 85 s on 16 vCPUs (AMD EPYC).", "pydefect, finite-size charge corrections, 20 runs: 2 to 3 s each on 4 vCPUs, summing to 51 s.", "Our DFT code, HSE06 single point of the perfect supercell for the step to the valence-band top (128 atoms, 1 k-point): 11 s on 16 vCPUs (Intel Xeon).", "Our DFT code, HSE06 single point with band edges for the step to the valence-band top (32 atoms, 80 k-points): 15 s on 16 vCPUs (Intel Xeon).", "Its runs, timed or not, include those on the perfect crystal, and the semilocal search for the defect's structures."]}}